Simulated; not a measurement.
{"formula": "FeCo3Ir", "space_group": "C2/m", "property": "relaxed structure and formation energy", "method": {"name": "r²SCAN", "program": "dft", "known_error": "On magnetic metals in our tests, it missed measured formation enthalpies by 0.08 eV per atom and volumes by 2% on average. Its competing phases and elements may have used any of our builds. Put on one zero, their energies agreed within 0.13 meV per atom in nine of ten, but about one magnetic run in fifty ended in another state."}, "notes": ["A learned potential took the relaxation's first steps, and DFT finished it. No distortion of lower symmetry was looked for, except any that an order of spins or orbitals brings, so the crystal may be unstable against one.", "The values with spin–orbit coupling rest on a further run, with no atom moved and the spins started along c. All the others leave it out.", "The hull is built from a list of measured and predicted phases of these elements, in the same method. Most of those were relaxed by a learned potential and then loosely by DFT, which in a few left the potential's cell as it was.", "In our tests the cohesive energies of 22 transition metals missed by 0.4 eV per atom on average, and a compound carries its elements' errors in proportion.", "The states at the Fermi level are averaged over about 0.1 eV.", "A label such as Co1 counts that element's sites, in the structure's order.", "The formation energy is relative to ferromagnetic bcc Fe, ferromagnetic fcc Co (lower in r²SCAN than its usual form) and fcc Ir.", "Our list of phases has no other structure of this formula, so none was compared.", "r²SCAN puts the magnetic metals Cr, Fe and Co too low in energy beside many of their compounds, so one that has been made can seem unstable, most of all where that element is among its competing phases. In our tests, the formation energies of CoSb, Co₂P, Zr₂Co, HfCo₂, FeGe, FeSi and Cr₃Si lay about 0.1 to 0.2 eV per atom above measured ones, but those of Pt's alloys with Cr or Fe (CrPt₃, FePt, FePt₃ and Fe₃Pt) lay about as far below.", "The magnetic orders were compared without spin–orbit coupling, which is strong on Ir, and can change which is lowest.", "r²SCAN can give a metal moments that are too large, or that the real one lacks, and can choose the wrong order."], "values": {"formation_energy_eV_per_atom": 0.001, "energy_above_hull_meV_per_atom": 93, "cohesive_energy_eV_per_atom": 5.19, "band_gap_eV": 0.0, "states_at_fermi_level_per_eV_per_atom": 0.69, "unenhanced_sommerfeld_coefficient_mJ_per_K2_per_mol_of_atoms": 1.64, "density_g_per_cm3": 11.78, "volume_Å3_per_atom": 11.98, "magnetic_order": "ferromagnetic", "kind_of_order_is_decided_in_this_method": true, "net_moment_μB_per_formula_unit": 9.49, "formation_energy_with_spin_orbit_eV_per_atom": 0.0, "band_gap_with_spin_orbit_eV": 0.0, "states_at_fermi_level_with_spin_orbit_per_eV_per_atom": 0.71, "dimensions_of_bonding": 3, "is_polar": false, "nearest_neighbours_Å": {"Co–Co": 2.47, "Co–Ir": 2.54, "Fe–Co": 2.54}, "neighbours": {"Fe": "8 Co at 2.54 to 2.62 Å, 1 Fe at 2.56 Å and 3 Ir (2 at 2.56 and 1 at 2.57 Å) [cuboctahedron]", "Co1": "8 Co at 2.49 to 2.58 Å, 3 Ir (1 at 2.54 and 2 at 2.59 Å) and 1 Fe at 2.59 Å [cuboctahedron]", "Co2": "5 Fe (2 at 2.54 and 3 at 2.60 Å), 4 Co (2 at 2.55, 1 at 2.58 and 1 at 2.61 Å) and 3 Ir (1 at 2.57 and 2 at 2.60 Å) [cuboctahedron]", "Co3": "7 Co at 2.47 to 2.61 Å, 3 Ir (2 at 2.57 and 1 at 2.58 Å) and 2 Fe at 2.62 Å [cuboctahedron]", "Ir": "9 Co at 2.54 to 2.60 Å and 3 Fe (2 at 2.56 and 1 at 2.57 Å) [cuboctahedron]"}, "shortest_distances_of_other_pairs_Å": {"Ir–Ir": 3.64}, "lowest_mixture_of_other_formulas": [{"formula": "Fe3Co4", "space_group": "I4/mmm", "share_of_atoms": 0.4, "formation_energy_eV_per_atom": -0.189, "structure_is_from": "Alexandria"}, {"formula": "Co", "share_of_atoms": 0.371}, {"formula": "FeIr7", "space_group": "Fm-3m", "share_of_atoms": 0.229, "formation_energy_eV_per_atom": -0.071, "structure_is_from": "Alexandria"}], "energy_above_that_mixture_meV_per_atom": 93}, "structure": {"cell": {"a": 8.066, "b": 3.641, "c": 8.159, "beta": 89.17}, "sites": [["Fe", "4i", 0.0454, 0, 0.349], ["Co", "4i", 0.1461, 0, 0.0464], ["Co", "4i", 0.3493, 0, 0.4497], ["Co", "4i", 0.4457, 0, 0.1423], ["Ir", "4i", 0.2545, 0, 0.752]], "relaxed_in": "r²SCAN", "before_relaxation": {"source": "a calculated one from the Alexandria database", "space_group": "C2/m", "cell": {"a": 8.136, "b": 3.601, "c": 8.14, "beta": 90}, "sites": [["Fe", "4i", 0.0483, 0, 0.3495], ["Co", "4i", 0.1469, 0, 0.0467], ["Co", "4i", 0.3511, 0, 0.4511], ["Co", "4i", 0.4485, 0, 0.1433], ["Ir", "4i", 0.2508, 0, 0.7506]]}}, "run_times": {"relaxation_and_ground_state": ["The learned potential PET-OMat, first guess at the structure, which DFT may not use (10 atoms): 12 s on 4 vCPUs (AMD EPYC).", "r²SCAN single point, 2 runs (10 atoms): 10 s (80 k-points, spin-polarised) and 11 s (300 k-points, light settings) on 4 vCPUs (AMD EPYC).", "r²SCAN single point, 49 runs (spin-polarised): from 6 s (10 atoms, 300 k-points, light settings) to 60 s (10 atoms, 800 k-points) on 16 vCPUs, summing to 15 min.", "r²SCAN relaxation, 8 runs (spin-polarised): from 20 s (10 atoms, 300 k-points, 2 steps) to 97 s (20 atoms, 160 k-points, 22 steps) on 16 vCPUs, summing to 6.8 min.", "r²SCAN single point with band energies, 2 runs (10 atoms, 800 k-points, bands at 241 k-points, spin-polarised): 27 to 33 s each on 16 vCPUs (AMD EPYC).", "r²SCAN single point with density of states (10 atoms, 192 k-points, 1,536-point k-mesh for the density of states, spin-polarised): 15 s on 16 vCPUs (AMD EPYC).", "r²SCAN+SOC single point with density of states (10 atoms, 192 k-points, 1,536-point k-mesh for the density of states): 54 s on 16 vCPUs (AMD EPYC).", "Together these used 6.5 vCPU-hours."]}}